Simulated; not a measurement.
{"title": "Diffusion of Ge through NbAl₃, by Al vacancies", "series": ["Ge in intermetallic compounds, on a host atom's site", "Guests in NbAl₃, on the Al site"], "method": "Plane-wave PAW DFT in our DFT code, in a neutral periodic cell of the ideal crystal, of fixed size, at 0 K, with no zero-point energy or spin–orbit coupling. The learned potential PET-OMat-S 1.0 proposed starting structures, and gives none of the values. r²SCAN relaxed them with quicker settings: a 2×2×2 k-mesh, a smearing of 0.2 eV, coarser grids, larger cores for a host's late metals, and plane waves that fade out around 390 eV. r²SCAN's energies are single points at those structures, on a 6×6×5 mesh (interpolated from a coarser one) with that cutoff at 390 eV and a search for lower electronic and magnetic states, and are extrapolated from a smearing of 0.1 eV to none. PBEsol, RPBE and optB86b-vdW gave single points on the coarse mesh, with spin only where r²SCAN has moments and with those structures stretched to each one's own lattice, and take r²SCAN's correction for the mesh.", "search": "The potential found 18 forms and tried 60 paths between them. r²SCAN then made 15 relaxations, screened the saddles that could matter by single points, and made 11 climbing-image elastic bands, from bent starts. No saddle's vibrations were calculated. The search allows one vacancy, within 5.2 Å of the guest, and at most one host atom on a wrong site, so it leaves out clusters of vacancies. This is diffusion through the perfect lattice, while in a real film grain boundaries are often much faster.", "definitions": "The migration barrier is the highest saddle of the lowest path found on which the guest can travel without end, over the defect's lowest form. The pair has to travel as a whole, so the vacancy must also get round the guest, or leave it and come back. A binding energy is positive where the two attract. The activation energies are the highest saddle over the lone guest on its site, with and without the cost of making the vacancy, and hold at low temperature while few guests are paired. But where a vacancy costs less than the binding energy, most guests on these sites are paired in equilibrium, so the one with equilibrium vacancies counts from the pair, and equals the migration barrier. Clusters aren't allowed for. A guest that prefers another sort of site has to pay that difference too. A removed host atom goes to a reservoir at either of two limits. Each is where the host meets that pure element (body-centred cubic Nb; face-centred cubic Al) or, if that comes first, where the other element's vacancies cost nothing. Each method has its own limits, which are named as in r²SCAN. These are outer bounds, which ignore antisites, the host's other compounds and any that the guest would form. A relaxation volume is by how much the defect would swell the crystal at a fixed shape (which the bulk modulus also assumes), and directions are on the conventional cell's three axes.", "known_errors": "Against measurements, the main method's activation energies with equilibrium vacancies, taken at a pure element's chemical potential or midway between the two and not at these records' narrower limits, were 51% off on average (2.25 eV, and at worst 101% too high, for Mo in MoSi₂) for 10 cases in TiC, ZrC, NbC, NiAl, MoSi₂, TiSi₂, CoSi₂ and TiN, and 9 were too high. That misses our mark for the values. The other functionals erred alike. The cell's size and the search's limits explain a part. The rest, which wasn't tested, is probably that real samples are off stoichiometry, and diffuse by clusters of defects or along boundaries. So diffusion in a real film may be many decades faster. The barrier wasn't checked apart from the other terms. In tests, a final mesh 1.6 times as dense moved 9 barriers by 0.01 eV on average (0.4% of their size, and 0.03 eV at most), and 21 vacancies' formation energies by 0.03 eV on average (1.4% of their size, and 0.13 eV at most). Cells of twice the size moved 14 barriers by 0.09 eV on average (3.0% of their size, and 0.39 eV at most), and 12 vacancies' formation energies by 0.07 eV on average (2.3% of their size, and 0.29 eV at most). VASP in our DFT code's place moved 7 barriers by 0.01 eV on average (0.3% of their size, and 0.02 eV at most), and 4 vacancies' formation energies by 0.01 eV on average (0.3% of their size, and 0.02 eV at most). The search can miss a lower path or form. Of 53 routes that a test searched again, twice as hard and with other potentials, 4 ended with a saddle or a resting form over 0.1 eV lower, and 2 with one that much higher, by up to 23% of the barrier. Binding energies are less sure in proportion. The denser mesh moved 7 of them by 0.03 eV on average (9% of their size, and 0.06 eV at most), and the larger cells moved 10 by 0.04 eV (10%, and 0.14 eV at most).", "host": {"name": "NbAl₃", "structure": "TiAl₃ type", "space_group": "I4/mmm (139)", "r²SCAN lattice constants, Å": [3.835, 3.835, 8.579], "r²SCAN bulk modulus, GPa": 136, "supercell": "108 sites, at least 11.5 Å from their images", "formation energy, eV per atom": {"r²SCAN": -0.48, "PBEsol": -0.42, "RPBE": -0.42, "optB86b-vdW": -0.42}, "r²SCAN mean Bader charges, e": {"Nb": -0.58, "Al": 0.19}, "r²SCAN chemical potentials, in eV from the pure elements'": {"Nb-rich": {"Nb": 0.0, "Al": -0.64}, "Al-rich": {"Nb": -1.93, "Al": 0.0}}}, "values": {"migration barrier, eV": {"r²SCAN": 1.24, "PBEsol": 1.04, "RPBE": 1.05, "optB86b-vdW": 1.01}, "vacancy's formation energy, eV": {"against pure Al": {"r²SCAN": 2.42, "PBEsol": 2.29, "RPBE": 2.06, "optB86b-vdW": 2.18}, "Nb-rich": {"r²SCAN": 1.78, "PBEsol": 1.73, "RPBE": 1.5, "optB86b-vdW": 1.62}, "Al-rich": {"r²SCAN": 2.42, "PBEsol": 2.29, "RPBE": 2.06, "optB86b-vdW": 2.18}}, "activation energy with equilibrium vacancies, eV": {"Nb-rich": {"r²SCAN": 2.63, "PBEsol": 2.41, "RPBE": 2.19, "optB86b-vdW": 2.26}, "Al-rich": {"r²SCAN": 3.27, "PBEsol": 2.98, "RPBE": 2.74, "optB86b-vdW": 2.82}}, "binding energy of the lowest pair, eV": {"r²SCAN": 0.39, "PBEsol": 0.36, "RPBE": 0.36, "optB86b-vdW": 0.36}, "activation energy at a fixed concentration of vacancies, eV": {"r²SCAN": 0.85, "PBEsol": 0.68, "RPBE": 0.69, "optB86b-vdW": 0.65}, "the path's highest hop that moves the guest": {"in which": "the guest moves 2.39 Å", "its top over the lowest pair, eV": {"r²SCAN": 1.03, "PBEsol": 0.87, "RPBE": 0.83, "optB86b-vdW": 0.83}}, "directions": "That barrier is for travel within the (0 0 1) plane or any equivalent. A vacancy that goes further than 5.2 Å from the guest wasn't tried, and might open more directions at that barrier.", "migration barrier in all three dimensions (an upper bound), eV": {"r²SCAN": 1.53, "PBEsol": 1.39, "RPBE": 1.34, "optB86b-vdW": 1.32}, "agreement": "r²SCAN, PBEsol, RPBE and optB86b-vdW put the migration barrier from 1.01 to 1.24 eV, a spread of 19% of r²SCAN's value."}, "rates": {"about": "Each is log₁₀ of a rate in s⁻¹, as ν exp(−E/kT) with that functional's energy. ν is 4.7 THz, the frequency in a sine-shaped well of the limiting hop's r²SCAN height, length and mass. That leaves out the entropy and the number of equivalent hops, which can add two or more decades, and an error of 0.1 eV is 0.75 decades at 400 °C.", "one pair's passages over the highest saddle": {"100 °C": {"r²SCAN": -4.1, "PBEsol": -1.4, "RPBE": -1.5, "optB86b-vdW": -0.9}, "400 °C": {"r²SCAN": 3.4, "PBEsol": 4.9, "RPBE": 4.8, "optB86b-vdW": 5.1}, "800 °C": {"r²SCAN": 6.9, "PBEsol": 7.8, "RPBE": 7.7, "optB86b-vdW": 7.9}}}, "the lowest form, in r²SCAN": {"form": "The guest is on a site of Al, 0.08 Å from its centre. Empty site: Al (2.8 Å from the guest).", "guest's nearest atoms' distances, Å": {"Al": [2.68, 2.68, 2.73, 2.73, 2.89, 2.97, 2.97], "Nb": [2.81, 2.81, 2.87, 2.92]}, "guest's Bader charge, e": -1.36, "guest's Bader volume, Å³": 22.6, "guest's moment, μB": 0.0, "relaxation volume, Å³": -4.1, "atoms around the guest (x y z from it, Å)": "Al -1.89 -1.89 -0.01; Al -1.89 1.89 -0.01; Al 1.95 1.92 -0.07; Al 1.95 -1.92 -0.07; Nb 0.06 1.92 2.05; Nb 0.06 -1.92 2.05; Nb -1.86 0.00 -2.19; Al 1.95 0.00 2.14; Nb 1.93 0.00 -2.20; Al 0.03 -1.94 -2.25; Al 0.03 1.94 -2.25"}, "the highest saddle, in r²SCAN": {"on a hop in which": "an atom of Al moves 2.43 Å", "that atom's nearest atoms' distances, Å": {"Nb": [2.61, 2.63], "Al": [2.64, 2.67, 2.89, 2.93, 2.96], "Ge": [2.93]}, "guest's nearest atoms' distances, Å": {"Al": [2.71, 2.71, 2.79, 2.85, 2.93, 2.98, 2.98, 2.98], "Nb": [2.8, 2.86, 2.9, 2.91]}, "guest's Bader charge, e": -1.24, "guest's Bader volume, Å³": 21.8, "guest's moment, μB": 0.0, "relaxation volume, Å³": -2.2, "atoms around the guest (x y z from it, Å)": "Al -1.93 1.90 0.00; Al 1.98 -1.84 -0.01; Al 1.98 1.97 -0.01; Nb 0.09 -1.81 2.14; Al 0.04 -1.87 -2.16; Nb -1.80 0.09 -2.22; Nb 0.07 1.97 2.12; Nb 1.97 0.07 -2.14; Al -2.77 -0.94 0.00; Al 0.08 2.02 -2.19; Al -1.88 0.07 2.31; Al 2.02 0.08 2.19"}, "path": {"about": "Energies here are r²SCAN's with the quicker settings, over form A, which is the lowest with the final ones. These hops can be repeated without end, and each round advances the guest by 1.92 Å along [1 0 0] on average.", "forms": {"A": {"energy, eV": 0.0, "form": "The guest is on a site of Al, 0.08 Å from its centre. Empty site: Al (2.8 Å from the guest)."}, "B": {"energy, eV": 0.49, "form": "The guest is on a site of Al, 0.16 Å from its centre. Empty site: Al (2.6 Å from the guest)."}, "C": {"energy, eV": 0.69, "form": "The guest is on a site of Al, 0.03 Å from its centre. Empty site: Al (3.8 Å from the guest)."}}, "hops": [{"from": "B", "to": "C", "in which": "an atom of Al moves 2.43 Å", "top, eV": 1.23}, {"from": "C", "to": "B", "in which": "an atom of Al moves 2.43 Å", "top, eV": 1.23}, {"from": "B", "to": "B", "in which": "the guest moves 2.39 Å", "top, eV": 1.02}]}, "run_times": ["r²SCAN relaxation of the perfect supercell, in our DFT code (108 atoms): 38 s on 16 vCPUs (AMD EPYC).", "r²SCAN single points at the full cutoff, on the fine mesh with a search for lower electronic states, and on the coarse mesh, in our DFT code, 12 runs (107 to 108 atoms): 23 to 37 s each on one H100.", "single points in PBEsol, RPBE, optB86b-vdW, in our DFT code, 4 runs (107 to 108 atoms): 9 to 50 s each on one H100.", "relaxations of a reference crystal or molecule in each functional, in our DFT code, 8 runs (1 to 8 atoms): 5 to 50 s each on 8 vCPUs (AMD EPYC, Intel Xeon).", "a search for forms and paths with the learned potential PET-OMat-S 1.0, which only proposes structures (107 atoms): 253 s on 8 vCPUs (AMD EPYC).", "a stretch of the search for the lowest path, which is many r²SCAN relaxations and elastic bands, in our DFT code (107 atoms): 154 s on one H100.", "a search for single sites' forms with the learned potential PET-OMat-S 1.0, which only proposes structures, 2 runs (107 to 108 atoms): 135 to 276 s each on 4 vCPUs (AMD EPYC).", "r²SCAN relaxations of one site, in our DFT code, 2 runs (107 to 108 atoms): 69 to 128 s each on 8 vCPUs (AMD EPYC, AMD EPYC 9755)."]}